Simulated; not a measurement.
{"formula": "Cs2Se2Cl", "space_group": "C2/m", "property": "relaxed structure and formation energy", "method": {"name": "r²SCAN+rVV10", "program": "dft"}, "notes": ["A learned potential took the relaxation's first steps, and DFT finished it. No distortion of lower symmetry was looked for, except any that an order of spins or orbitals brings, so the crystal may be unstable against one.", "The hull is built from a list of measured and predicted phases of these elements, in the same method. Most of those were relaxed by a learned potential and then loosely by DFT, which in a few left the potential's cell as it was.", "A label such as Cs1 counts that element's sites, in the structure's order.", "The formation energy is relative to bcc Cs, trigonal Se and Cl₂ molecules.", "Our list of phases has no other structure of this formula, so none was compared."], "caution": "Some of these results are doubtful; see the notes after them.", "values": {"formation_energy_eV_per_atom": -1.346, "energy_above_hull_meV_per_atom": 106, "cohesive_energy_eV_per_atom": 3.0, "band_gap_eV": 0.0, "states_at_fermi_level_per_eV_per_atom": 0.018, "unenhanced_sommerfeld_coefficient_mJ_per_K2_per_mol_of_atoms": 0.04, "density_g_per_cm3": 3.86, "volume_Å3_per_atom": 39.52, "magnetic_order": "none", "dimensions_of_bonding": 3, "is_polar": false, "nearest_neighbours_Å": {"Se–Se": 2.5, "Cs–Cl": 3.31}, "neighbours": {"Cs1": "2 Cl at 3.31 and 3.33 Å and 5 Se (1 at 3.53, 2 at 3.62 and 2 at 3.75 Å)", "Cs2": "3 Cl (2 at 3.42 and 1 at 3.47 Å) and 6 Se (2 at 3.83, 2 at 3.94 and 2 at 4.06 Å) [1 more Se at 4.35 Å]", "Se1": "3 Se (1 at 2.50 and 2 at 2.81 Å) and 5 Cs (1 at 3.53, 2 at 3.75 and 2 at 3.94 Å)", "Se2": "2 Se at 2.50 and 2.54 Å (142° apart) and 6 Cs (2 at 3.62, 2 at 3.83 and 2 at 4.06 Å)", "Cl": "5 Cs at 3.31 to 3.47 Å"}, "lowest_mixture_of_other_formulas": [{"formula": "CsCl", "space_group": "Pm-3m", "share_of_atoms": 0.4, "formation_energy_eV_per_atom": -2.341, "structure_is_from": "the Materials Project"}, {"formula": "Cs2Se5", "space_group": "P2_12_12_1", "share_of_atoms": 0.35, "formation_energy_eV_per_atom": -0.75, "structure_is_from": "the Materials Project"}, {"formula": "Cs2Se3", "space_group": "Cmc2_1", "share_of_atoms": 0.25, "formation_energy_eV_per_atom": -1.013, "structure_is_from": "the Materials Project"}], "energy_above_that_mixture_meV_per_atom": 106}, "structure": {"cell": {"a": 17.342, "b": 4.732, "c": 11.472, "beta": 122.91}, "sites": [["Cs", "4i", 0.0588, 0, 0.216], ["Cs", "4i", 0.1803, 0, 0.7544], ["Se", "4i", 0.2911, 0, 0.4938], ["Se", "4i", 0.4535, 0, 0.5552], ["Cl", "4i", 0.1603, 0, 0.0395]], "relaxed_in": "r²SCAN+rVV10", "before_relaxation": {"source": "a calculated one from the Alexandria database", "space_group": "C2/m", "cell": {"a": 17.271, "b": 5.084, "c": 11.473, "beta": 120.67}, "sites": [["Cs", "4i", 0.057, 0, 0.2252], ["Cs", "4i", 0.1969, 0, 0.7655], ["Se", "4i", 0.2855, 0, 0.4919], ["Se", "4i", 0.4462, 0, 0.5497], ["Cl", "4i", 0.1562, 0, 0.0366]]}}, "notes_on_the_results": {"notes": ["The states at the Fermi level are averaged over about 0.1 eV. The mesh of k-points doesn't resolve so few, so they and the Sommerfeld coefficient are only rough.", "No moments survive from a start with parallel spins.", "Any gap is under 0.05 eV, as the valence and conduction bands touch or nearly do. They are at most 0.02 eV apart.", "Its bands, in r²SCAN+rVV10, touch or overlap only slightly, and that functional can close a real gap."], "on_the_method": {"known_error": "On compounds with a large volume per atom in our tests, it missed measured formation enthalpies by 0.06 eV per atom and volumes by 1.7% on average. Its competing phases and elements may have used any of our builds. Put on one zero, their energies agreed within 0.13 meV per atom in nine of ten, but about one magnetic run in fifty ended in another state."}}, "run_times": {"relaxation_and_ground_state": ["The learned potential PET-MAD, first guess at the structure, which DFT may not use (10 atoms): 14 s on 4 vCPUs (AMD EPYC).", "r²SCAN+rVV10 single point (10 atoms, 24 k-points, spin-polarised): 22 s on 4 vCPUs (Intel Xeon).", "r²SCAN+rVV10 relaxation, 3 runs (10 atoms): from 20 s (48 k-points, 8 steps) to 39 s (108 k-points, 12 steps) on 16 vCPUs (Intel Xeon), summing to 93 s.", "r²SCAN+rVV10 single point with band energies, 3 runs (10 atoms, 60 k-points): from 6 s (bands at 27 k-points) to 17 s (bands at 106 k-points) on 16 vCPUs, summing to 35 s.", "Together these used 37 vCPU-minutes."]}}